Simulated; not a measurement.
{"formula": "AgNiInF6", "space_group": "P-31c", "property": "Bader charges", "method": {"name": "r²SCAN+U (U = 2.4 eV on Ni), with Bader's analysis of the density", "program": "our DFT code", "known_error": "In our tests on over 100 crystals, our DFT code's and VASP's mean charges of an element differed by 0.01 e in the median, and by about 0.3 e at most, in perchlorates, where our DFT code's match a calculation with all the electrons."}, "notes": ["A Bader charge is not an oxidation state: in a salt it's usually smaller, and in an alloy it also counts how the atoms share the space.", "Our own script averages the atoms' charges, and gives any maximum of the density on a bond between two like atoms of a non-metal or metalloid to those atoms.", "The remaining notes are on the crystal's structure and ground state.", "In our tests on five chlorides and bromides, the gap in r²SCAN with a U was up to 1.5 eV too narrow. We have tested no fluoride, whose gap may be several eV too narrow.", "r²SCAN+U can choose the wrong magnetic order, or give one to a crystal that really has none."], "caution": "The crystal's structure or ground state is in some doubt; see the notes after the results.", "structure": {"cell": {"a": 5.473, "c": 10.052}, "sites": [["Ag", "2b", 0, 0, 0], ["Ni", "2c", "1/3", "2/3", 0.25], ["In", "2d", "2/3", "1/3", 0.25], ["F", "12i", 0.0103, 0.3723, 0.1417]], "relaxed_in": "r²SCAN+U (U = 2.4 eV on Ni)", "starting_structure": "a calculated one from the Alexandria database"}, "values": {"mean_charges_e": {"Ag": 0.84, "Ni": 1.49, "In": 2.18, "F": -0.75}, "mean_basin_volumes_Å3": {"Ag": 20.4, "Ni": 8.9, "In": 11.5, "F": 14.9}}, "ground_state": {"method": "r²SCAN+U", "program": "our DFT code", "energy_above_hull_meV_per_atom": 39, "magnetic_order": "antiferromagnetic", "kind_of_order_is_decided_in_this_method": false}, "notes_on_the_results": {"notes": ["The remaining notes are on the crystal's structure and ground state.", "The magnetic order is undecided, since the lowest states are too close to rank with confidence.", "The gap depends on the order: in r²SCAN+U and on the same k-points, another state, with a net moment of 2.0 μB per formula unit, has a gap that is 0.06 eV narrower."]}, "run_times": {"this_property": ["Our DFT code, r²SCAN+U single point with Bader charges (18 atoms, 196 k-points, spin-polarised): 49 s on 16 vCPUs (AMD EPYC)."]}}